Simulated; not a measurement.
{"formula": "SrTiO3", "space_group": "Pm-3m", "property": "the optical frequencies, with the atoms that move in each", "method": {"name": "lattice dynamics at Γ, starting from the crystal as relaxed in vdW-DF-cx", "program": "VASP 6.6.1", "run_in": "vdW-DF-cx", "as_run": ["VASP calculated the vibrations at Γ from displacements in vdW-DF-cx, for the relaxed crystal."], "in_general": "The harmonic frequencies at the zone centre of the primitive cell are calculated in the ground state's own method and magnetic order, for a metal or an insulator. They leave out the longitudinal shift, anharmonicity and the rest of the zone, so they can't show that a crystal is stable. Against 15 or more crystals' measurements, r²SCAN's and HSE06's highest frequency was typically 2 or 3% off, more if soft. Our DFT code gives the force constants, or VASP the forces on displaced atoms, from which our own scripts take them. The scripts impose the crystal's symmetry and the acoustic sum rule, and find the modes."}, "notes": ["VASP calculated the vibrations at Γ from displacements in vdW-DF-cx, for the relaxed crystal."], "caution": "Some of these results are doubtful; see the notes after them.", "values": {"lowest_optical_vibration_at_Γ_in_cm⁻¹": -64, "highest_vibration_at_Γ_without_the_longitudinal_shift_in_cm⁻¹": 535}, "structure": {"cell": {"a": 3.9}, "sites": [["Sr", "1a", 0, 0, 0], ["Ti", "1b", 0.5, 0.5, 0.5], ["O", "3c", 0, 0.5, 0.5]], "relaxed_in": "vdW-DF-cx", "starting_structure": "a measured one from the Crystallography Open Database"}, "notes_on_the_results": {"notes": ["Optical vibrations at Γ in cm⁻¹, each with the element that has the largest share of its kinetic energy: 64i (×3, 68% O), 159 (×3, 48% Ti), 237 (×3, 100% O), 535 (×3, 100% O). In a polar crystal these are the transverse frequencies.", "An imaginary frequency means that in vdW-DF-cx the crystal would distort along that vibration. Moving the atoms along the vibration at 64i cm⁻¹ would lower the space group to P4mm, R3m or Amm2, or further, depending on how its components are combined.", "With an imaginary vibration, no element's frequency in step with its copies is given, nor the root mean square of all."], "on_the_method": {"caveats": ["An imaginary frequency means that in vdW-DF-cx the crystal would distort along that vibration."]}}, "run_times": {"this_calculation": ["VASP, vdW-DF-cx forces in one displaced cell for Γ phonons, 4 runs (5 atoms, 256 k-points): 36 to 75 s each on 16 vCPUs, summing to 3.4 min."]}}